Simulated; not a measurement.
{"formula": "V6PdAs", "space_group": "Pm-3", "property": "magnetic ordering temperature, exchange couplings and magnons", "method": {"name": "r²SCAN linear response, with a classical Monte Carlo", "program": "The DFT code and UppASD 6.0.2"}, "notes": ["The spins are turned slightly, with all the electrons free to relax, and the energy is mapped on E = −Σ J e·e over pairs of unit vectors, so a positive J favours parallel spins.", "The model leaves out anisotropy, which can hold a collinear order against a small gain.", "The Curie–Weiss temperature is much rougher than an ordering temperature, and can have the wrong sign where couplings compete.", "A coupling's neighbours are the number of such pairs that an atom of its first site has, on average."], "caution": "Some of these results are doubtful; see the notes after them.", "values": {"curie_temperature_K": null, "mean_field_temperature_K": null, "curie_weiss_temperature_K": 47, "model_keeps_the_order": false, "magnon_bandwidth_meV": null, "mean_spins_with_what_they_induce_μB": {"V": 0.49}, "chief_couplings": [{"pair": "V–V", "distance_Å": 2.36, "neighbours": 1, "J_meV": -8.0}, {"pair": "V–V", "distance_Å": 2.4, "neighbours": 1, "J_meV": -1.7}, {"pair": "V–V", "distance_Å": 2.91, "neighbours": 8, "J_meV": -1.1}, {"pair": "V–V", "distance_Å": 4.76, "neighbours": 2, "J_meV": 1.3}, {"pair": "V–V", "distance_Å": 4.76, "neighbours": 2, "J_meV": 0.6}, {"pair": "V–V", "distance_Å": 4.76, "neighbours": 2, "J_meV": -0.1}, {"pair": "V–V", "distance_Å": 5.31, "neighbours": 2, "J_meV": 1.6}, {"pair": "V–V", "distance_Å": 5.31, "neighbours": 2, "J_meV": 0.7}, {"pair": "V–V", "distance_Å": 5.33, "neighbours": 4, "J_meV": 1.0}, {"pair": "V–V", "distance_Å": 5.58, "neighbours": 8, "J_meV": 0.5}, {"pair": "V–V", "distance_Å": 7.14, "neighbours": 1, "J_meV": 1.1}, {"pair": "V–V", "distance_Å": 7.14, "neighbours": 1, "J_meV": -0.6}, {"pair": "V–V", "distance_Å": 7.14, "neighbours": 8, "J_meV": 0.1}]}, "structure": {"cell": {"a": 4.757}, "sites": [["V", "6f", 0.2523, 0, 0.5], ["Pd", "1a", 0, 0, 0], ["As", "1b", 0.5, 0.5, 0.5]], "relaxed_in": "r²SCAN", "starting_structure": "a calculated one, made by putting other elements into a structure from the Materials Project or the Crystallography Open Database and relaxing it with the learned potential PET-OMat"}, "ground_state": {"method": "r²SCAN", "program": "dft", "energy_above_hull_meV_per_atom": 54, "magnetic_order": "ferromagnetic"}, "notes_on_the_results": {"notes": ["In this calculation it is a metal. The moment on Pd (0.20 μB) counts as induced, and not as a spin. Induced moments are by Hirshfeld's partitioning.", "All of one atom's couplings add up to: V +12.1 meV. The model fades them out between 12 and 24 Å, and each sum is of the faded ones, though the chief couplings are given whole. Couplings that aren't listed change these sums markedly.", "Cooled in UppASD, the model ends in a spiral or canted state, 2.6 meV per spin below this order. That gain is 30.3% of the cooled state's energy. In that state the V–V pairs at 2.36 Å that are parallel in this order have a mean cosine of −0.99, and the V–V pairs at 2.91 Å that are parallel in this order have a mean cosine of 0.00.", "In a classical Monte Carlo (UppASD) the cooled state orders at 36 K, against 68 K in mean field. Since that state isn't the collinear order that was calculated, neither of its temperatures is given as a value. Couplings from small turns may not hold so far from the calculated order, so they suggest only that turning some spins would lower it. Moments this small change their size as they turn, which the model leaves out, so the temperatures may be wrong by a factor of two or more.", "The response is on a k-mesh of 864 points, with a smearing of 0.1 eV.", "A metal's distant couplings converge slowly. In our test on 142 metals of up to 16 atoms, by the force theorem, a k-mesh 1.5 times as fine, with the couplings faded out by 36 Å, changed the mean-field temperature by a median 1%. It changed those stiffnesses and magnon speeds that we would give as values by a median 3%, and one in ten by over 14%, and it reversed the order's stability against small turns in 9 of the metals.", "The remaining notes are on the crystal's structure and ground state.", "DFT often gives a metal weak moments that the real one lacks, so this one's may not be real."]}, "run_times": {"this_property": ["r²SCAN single point (8 atoms, 128 k-points, spin-polarised, light settings): 5 s on 4 vCPUs (AMD EPYC).", "r²SCAN single point with exchange couplings (8 atoms, 864 k-points, spin-polarised): 10 min on 8 vCPUs (Intel Xeon).", "UppASD, classical Heisenberg Monte Carlo temperature scan with the model's ground state (6 spins and 9,780 couplings per cell, supercells of some thousands of spins): 11 min on 4 vCPUs (Intel Xeon).", "Together these used 2.1 vCPU-hours."]}}